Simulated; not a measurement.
{"formula": "Ta8Fe", "space_group": "I4/mmm", "property": "magnetic moments under pressure", "method": {"name": "r²SCAN, from cells of slightly less and more volume with the shape and atoms relaxed, at 0 K", "program": "dft", "known_error": "In our tests of r²SCAN on three strongly magnetic metals, the net moment's fall with pressure was within 12% of the measured one in two of them, but three times too small in YFe₂, and in 29 crystals whose d ln m/d ln V was 1 or more, another meta-GGA found no magnetic order in half, and typically differed by a factor of two in the rest."}, "notes": ["The values leave out spin–orbit coupling.", "The remaining notes are on the crystal's structure and ground state.", "r²SCAN puts the magnetic metals Cr, Fe and Co too low in energy beside many of their compounds, so one that has been made can seem unstable, most of all where that element is among its competing phases.", "r²SCAN can give a metal moments that are too large, or that the real one lacks, and can choose the wrong order."], "caution": "The crystal's structure or ground state is in some doubt; see the notes after the results.", "structure": {"cell": {"a": 9.749, "c": 3.269}, "sites": [["Ta", "8h", 0.339, 0.339, 0], ["Ta", "8i", 0.3325, 0, 0], ["Fe", "2a", 0, 0, 0]], "relaxed_in": "r²SCAN", "starting_structure": "a calculated one from the Alexandria database"}, "values": {"log_moment_slope_with_log_volume": 3.8, "hydrostatic_bulk_modulus_GPa": 191}, "ground_state": {"method": "r²SCAN", "program": "dft", "energy_above_hull_meV_per_atom": 51, "magnetic_order": "antiferromagnetic", "kind_of_order_is_decided_in_this_method": false}, "notes_on_the_results": {"notes": ["With 2% less and more volume (steps of 0.02 in ln V), and the shape and atoms relaxed, in the same magnetic order, the pressure changes by +3.96 and −3.68 GPa, which is a bulk modulus of 191 GPa. Each 1% of volume changes a by 0.35% and c by 0.31%.", "The integral of the spin density's size, which is 0.34 μB per atom, changes by −7.68% when squeezed and by +7.52% when stretched, so d ln m/d ln V is 3.80.", "The remaining notes are on the crystal's structure and ground state.", "The magnetic order is undecided, since the lowest states are too close to rank with confidence.", "In its magnetic order, a distortion strains the crystal by up to 0.2%, which is averaged out in the structure that is given."]}, "run_times": {"this_property": ["r²SCAN relaxation in a fixed cell, 8 runs (18 atoms, 324 k-points, spin-polarised): from 53 s (3 steps) to 97 s (4 steps) on 16 vCPUs (AMD EPYC), summing to 9.1 min."]}}